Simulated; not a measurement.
{"formula": "Na2O", "space_group": "Fm-3m", "property": "relaxed structure and ground state", "method": {"name": "LDA", "program": "dft", "in_general": "The crystal is relaxed with density functional theory in a plane-wave PAW code, using LDA, the local density approximation, with spin. DFT starts from a learned potential's guess (PET-MAD or PET-OMat) where that lies near the starting structure, and from the starting structure too where the guess goes far. A few collinear magnetic orders are tried wherever a moment survives, and the relaxation keeps the starting symmetry unless such an order lowers it. All this is at 0 K, for perfectly ordered crystals, without zero-point energy, spin–orbit coupling, a Hubbard U or long-range dispersion forces.", "caveats": ["Its PAW files were made for PBE, and in tests two programs' LDA formation energies typically differed by 0.01 eV per atom, and by 0.02 in oxides."]}, "values": {"volume_Å3_per_atom": 13.16, "density_g_per_cm3": 2.61, "formation_energy_eV_per_atom": -1.412, "band_gap_eV": 2.19, "least_direct_gap_eV": 2.2, "magnetic_order": "none"}, "structure": {"cell": {"a": 5.405}, "sites": [["Na", "8c", 0.25, 0.25, 0.25], ["O", "4a", 0, 0, 0]], "relaxed_in": "LDA", "starting_structure": "a measured one from the Crystallography Open Database", "before_relaxation": {"space_group": "Fm-3m", "cell": {"a": 5.55}, "sites": [["Na", "8c", 0.25, 0.25, 0.25], ["O", "4a", 0, 0, 0]]}}, "measured": ["Measured at an unlisted temperature: a = 5.550 Å (Zintl et al., Zeitschrift für Elektrochemie und angewandte physikalische Chemie 40, 588, 1934; COD 1010876). Cells that old were often given in kX units, and so may be 0.2% too short. The relaxed volume is 7.6% smaller."], "notes_on_the_results": {"notes": ["Relaxed Na₂O: space group Fm-3m, 3 atoms in the primitive cell, 13.16 Å³ per atom, 2.61 g/cm³", "Neighbours: Na has 4 O at 2.34 Å [NaO₄ tetrahedron]. O has 8 Na at 2.34 Å [ONa₈ cube]. The shortest Na–Na distance is 2.70 Å.", "Formation energy: −1.412 eV per atom, from bcc Na (space group Im-3m) and O₂ molecules.", "Magnetism: no moments survive from a start with parallel spins.", "Band gap (LDA): 2.19 eV, indirect, from a point near k = (0.25, 0.25, 0) to Γ. The least direct gap is 2.20 eV, at Γ. Here k is in the reciprocal axes of the conventional cell."]}, "run_times": {"this_calculation": ["LDA single point, 2 runs (3 atoms): 4 s (6×6×6 k-mesh, spin-polarised) and 4 s (1,024 k-points) on 4 vCPUs (AMD EPYC).", "LDA relaxation (3 atoms, 6×6×6 k-mesh, 2 steps): 4 s on 4 vCPUs (AMD EPYC).", "LDA single point with band energies, 2 runs (3 atoms, 6×6×6 k-mesh): 3 s (bands at 13 k-points) and 4 s (bands at 69 k-points) on 4 vCPUs (AMD EPYC).", "Together these used 76 vCPU-seconds."]}}